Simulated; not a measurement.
{"material": "amorphous Y₀.₇Lu₀.₃O₁.₅ on GaN", "family": "amorphous insulators on GaN and silicon carbide", "design": {"channel": "GaN", "host": "Y", "guest": "Lu", "share": 0.3, "nitrogen": 0}, "what": "one cell of amorphous Y₀.₇Lu₀.₃O₁.₅", "formula": "Lu12Y28O60", "method": "Quenched from the melt with the learned potential PET-MAD, which also gave the vibrations, and relaxed with its cell in r²SCAN (our DFT code). The gap with vibrations is from one snapshot, so its difference from the gap at rest is noisy. A gap is at Γ. It passes over one filled level for every 20 anions, and up to as many empty ones that are spread over fewer than ten atoms. The optical permittivity is from r²SCAN in VASP.", "check_against_measurements": {"summary": "Barriers for holes were compared with 18 photoemission values from three groups, mostly of simple oxides on GaN. A change of insulator within one group's values was 0.63 eV off, against 1.03 eV for predicting no change, but among the metal oxides alone it was hardly better than predicting no change. Barriers for electrons failed the same check (1.6 eV off, no better than no change), and oxynitrides, the interface's own dipole and the other properties are unchecked.", "properties": {"barrier for holes": {"bar": "missed, with an error in a change of 0.63 eV, where 0.5 was allowed and predicting no change gives 1.03", "least_change_taken_as_resolved": "0.65 eV"}}, "failed": {"barrier for electrons": "an error in a change of 1.63 eV, against a bar of 0.50 and 1.60 for predicting no change"}}, "known_limit": "Against 12 measured cases on GaN and SiC, ten of this method's conduction edges were within about 0.8 eV, as often high as low. MgO's was about 3 eV too low, and that of an oxide of Al and Ti 1.5 eV too high. So a change in the barrier for electrons between insulators was no better than predicting none.", "caveats": ["By our own rule, a cell is partly crystallised if its cations' strongest Bragg peak is over half a perfect crystal's. Glassy ones have 0.15 to 0.4 of it, and some lie between.", "The hybrid's gaps of these glasses can miss those of real films by about 2 eV either way. Silica's is 9.9 eV against a measured 8.9 (Afanas'ev and Stesmans, 2000), and MgO's barriers on GaN are 2.3 eV for holes and 0.1 for electrons, against a measured 1.2 and 2.8 (Supardan and colleagues, 2019)."], "quench_ps": 13.8, "partly_crystallised": false, "density_g_cm3": 6.026, "optical_permittivity_zz": 3.677, "gap_ev": {"r2scan": 3.879, "hse06": 4.911, "dielectric_dependent_pbe0": 5.84, "dielectric_dependent_pbe0_with_vibrations": 5.613}, "cations": {"Lu": {"anions_around": 5.833, "median_bond_angstrom": 2.215}, "Y": {"anions_around": 5.964, "median_bond_angstrom": 2.28}}, "largest_force_left_ev_angstrom": 0.053, "structure_from_learned_potential": {"lattice_angstrom": [[11.545, 0.0, 0.0], [0.0, 11.545, 0.0], [0.0, 0.0, 11.545]], "sites_fractional": [["O", 0.6735, 0.1672, 0.6303], ["Lu", 0.5827, 0.6178, 0.3577], ["Y", 0.9834, 0.4824, 0.7997], ["O", 0.8828, 0.1711, 0.4677], ["Lu", 0.1181, 0.9059, 0.7654], ["O", 0.6681, 0.6427, 0.7411], ["Y", 0.6175, 0.1713, 0.8269], ["Lu", 0.4359, 0.3196, 0.3395], ["O", 0.1927, 0.7974, 0.9123], ["Y", 0.5728, 0.3277, 0.5766], ["Y", 0.1912, 0.3528, 0.61], ["O", 0.7568, 0.2121, 0.1814], ["O", 0.5895, 0.035, 0.2252], ["O", 0.5782, 0.574, 0.9644], ["O", 0.1534, 0.761, 0.6436], ["Y", 0.2951, 0.8265, 0.0845], ["O", 0.1607, 0.1825, 0.5061], ["O", 0.957, 0.1248, 0.99], ["Y", 0.8404, 0.9986, 0.8841], ["O", 0.2912, 0.225, 0.2919], ["O", 0.8262, 0.9222, 0.5806], ["Y", 0.2489, 0.6266, 0.8358], ["O", 0.1791, 0.7022, 0.3965], ["O", 0.1544, 0.4433, 0.2117], ["O", 0.8467, 0.9583, 0.2784], ["O", 0.438, 0.8716, 0.9667], ["O", 0.5233, 0.338, 0.763], ["O", 0.0694, 0.5964, 0.9281], ["O", 0.9312, 0.7187, 0.4367], ["Y", 0.7316, 0.12, 0.352], ["Y", 0.03, 0.4891, 0.0827], ["Y", 0.5693, 0.7557, 0.8865], ["O", 0.8821, 0.9084, 0.0442], ["O", 0.6333, 0.7886, 0.2829], ["O", 0.9141, 0.6009, 0.6559], ["O", 0.9465, 0.839, 0.8235], ["Y", 0.7084, 0.9099, 0.1306], ["O", 0.561, 0.5149, 0.5375], ["Y", 0.3643, 0.0035, 0.8534], ["Y", 0.0757, 0.1859, 0.8425], ["O", 0.3354, 0.4829, 0.943], ["O", 0.7033, 0.7652, 0.0167], ["O", 0.6807, 0.0501, 0.9825], ["Y", 0.7784, 0.8356, 0.4158], ["Lu", 0.256, 0.5639, 0.3062], ["O", 0.1072, 0.8805, 0.1444], ["Y", 0.8183, 0.7723, 0.7001], ["Y", 0.0152, 0.7745, 0.9957], ["Lu", 0.2386, 0.048, 0.3145], ["O", 0.8139, 0.1844, 0.8224], ["Y", 0.374, 0.3173, 0.8703], ["Y", 0.1252, 0.2984, 0.333], ["O", 0.3903, 0.2916, 0.53], ["Y", 0.5136, 0.6739, 0.616], ["O", 0.4473, 0.1586, 0.9419], ["O", 0.4262, 0.5039, 0.3197], ["Y", 0.0396, 0.7817, 0.3], ["Y", 0.9809, 0.0315, 0.1484], ["O", 0.6544, 0.3068, 0.9593], ["O", 0.0211, 0.3503, 0.9453], ["O", 0.6359, 0.978, 0.4455], ["O", 0.6151, 0.2749, 0.3879], ["Y", 0.456, 0.5152, 0.0982], ["Lu", 0.7595, 0.5495, 0.5568], ["O", 0.513, 0.3361, 0.1692], ["O", 0.6809, 0.7184, 0.525], ["Lu", 0.7059, 0.387, 0.2507], ["O", 0.3489, 0.935, 0.2247], ["Y", 0.0734, 0.6231, 0.5471], ["Lu", 0.6433, 0.9909, 0.6232], ["Y", 0.7602, 0.5984, 0.0708], ["Lu", 0.0194, 0.0584, 0.5133], ["Lu", 0.2646, 0.8435, 0.5161], ["Y", 0.5736, 0.1711, 0.0949], ["O", 0.071, 0.1307, 0.2761], ["O", 0.8252, 0.4952, 0.9154], ["O", 0.3621, 0.0061, 0.4508], ["O", 0.9585, 0.6655, 0.1445], ["Lu", 0.495, 0.9129, 0.3408], ["O", 0.4341, 0.7633, 0.4644], ["O", 0.7489, 0.3963, 0.659], ["Y", 0.8533, 0.237, 0.6459], ["O", 0.686, 0.892, 0.7784], ["O", 0.0102, 0.0612, 0.7027], ["O", 0.4146, 0.699, 0.7699], ["O", 0.1612, 0.5183, 0.7036], ["Lu", 0.3367, 0.1184, 0.5943], ["O", 0.1544, 0.4571, 0.4535], ["O", 0.2558, 0.2367, 0.7526], ["O", 0.3234, 0.6533, 0.1527], ["O", 0.1213, 0.931, 0.4183], ["Y", 0.6589, 0.4669, 0.832], ["O", 0.2692, 0.9617, 0.6708], ["O", 0.6261, 0.5477, 0.1915], ["Y", 0.8396, 0.2829, 0.0048], ["O", 0.1831, 0.0368, 0.8908], ["O", 0.8552, 0.4283, 0.1415], ["O", 0.0192, 0.3207, 0.6955], ["O", 0.4836, 0.0627, 0.7106], ["O", 0.7393, 0.5078, 0.3847]]}, "structure_after_r2scan": {"lattice_angstrom": [[11.265, 0.27, 0.096], [0.27, 11.652, 0.086], [0.096, 0.086, 11.657]], "sites_fractional": [["O", 0.6736, 0.1758, 0.6335], ["Lu", 0.5721, 0.6179, 0.3603], ["Y", 0.9857, 0.4798, 0.8019], ["O", 0.8801, 0.1683, 0.4667], ["Lu", 0.1247, 0.9008, 0.7707], ["O", 0.673, 0.6476, 0.7465], ["Y", 0.6158, 0.1803, 0.8258], ["Lu", 0.4318, 0.3149, 0.3415], ["O", 0.1913, 0.7902, 0.9168], ["Y", 0.5696, 0.3388, 0.5758], ["Y", 0.1913, 0.3466, 0.6056], ["O", 0.7589, 0.2117, 0.1786], ["O", 0.5909, 0.0381, 0.2239], ["O", 0.5791, 0.5809, 0.9693], ["O", 0.1613, 0.7546, 0.6482], ["Y", 0.2953, 0.8265, 0.0828], ["O", 0.1523, 0.1762, 0.5062], ["O", 0.9548, 0.1262, 0.986], ["Y", 0.8442, 0.0034, 0.8799], ["O", 0.2898, 0.2191, 0.2989], ["O", 0.8413, 0.9263, 0.572], ["Y", 0.2487, 0.6262, 0.8318], ["O", 0.1831, 0.7011, 0.4002], ["O", 0.1588, 0.4347, 0.2135], ["O", 0.8514, 0.9511, 0.2761], ["O", 0.4396, 0.8786, 0.9653], ["O", 0.5154, 0.3462, 0.7615], ["O", 0.0648, 0.5938, 0.9256], ["O", 0.9334, 0.713, 0.4376], ["Y", 0.7331, 0.1178, 0.3468], ["Y", 0.0373, 0.4848, 0.082], ["Y", 0.5749, 0.7599, 0.8864], ["O", 0.8829, 0.9143, 0.0405], ["O", 0.6374, 0.7863, 0.284], ["O", 0.9189, 0.5993, 0.6576], ["O", 0.948, 0.838, 0.8229], ["Y", 0.7096, 0.9084, 0.1261], ["O", 0.5598, 0.5287, 0.5453], ["Y", 0.3685, 0.0156, 0.8541], ["Y", 0.0741, 0.1831, 0.8399], ["O", 0.3346, 0.4858, 0.9445], ["O", 0.7139, 0.7643, 0.0138], ["O", 0.6772, 0.0528, 0.9777], ["Y", 0.778, 0.8339, 0.4148], ["Lu", 0.2497, 0.5586, 0.3059], ["O", 0.1059, 0.8772, 0.1433], ["Y", 0.8247, 0.7748, 0.6972], ["Y", 0.0116, 0.7703, 0.9982], ["Lu", 0.2335, 0.0464, 0.3137], ["O", 0.8148, 0.1936, 0.821], ["Y", 0.3591, 0.3234, 0.8648], ["Y", 0.1151, 0.2946, 0.3356], ["O", 0.3874, 0.2892, 0.531], ["Y", 0.5169, 0.6881, 0.6213], ["O", 0.4415, 0.1694, 0.9409], ["O", 0.4228, 0.4988, 0.3309], ["Y", 0.0401, 0.7822, 0.299], ["Y", 0.9804, 0.0333, 0.1435], ["O", 0.6477, 0.3115, 0.9596], ["O", 0.0323, 0.3472, 0.9448], ["O", 0.6348, 0.9809, 0.4456], ["O", 0.6156, 0.2753, 0.3908], ["Y", 0.4531, 0.5126, 0.0964], ["Lu", 0.765, 0.5531, 0.5563], ["O", 0.5125, 0.3379, 0.1738], ["O", 0.6896, 0.7273, 0.5375], ["Lu", 0.7045, 0.3866, 0.254], ["O", 0.3486, 0.9325, 0.2218], ["Y", 0.0803, 0.6211, 0.5495], ["Lu", 0.6494, 0.001, 0.6211], ["Y", 0.7555, 0.5929, 0.0697], ["Lu", 0.0066, 0.043, 0.5233], ["Lu", 0.2634, 0.841, 0.5126], ["Y", 0.5722, 0.1758, 0.0924], ["O", 0.0696, 0.1371, 0.2604], ["O", 0.8212, 0.4851, 0.9158], ["O", 0.3591, 0.0001, 0.4487], ["O", 0.9679, 0.6617, 0.149], ["Lu", 0.4963, 0.9146, 0.3382], ["O", 0.439, 0.761, 0.4585], ["O", 0.746, 0.4021, 0.6593], ["Y", 0.8548, 0.2427, 0.6444], ["O", 0.6888, 0.8973, 0.7732], ["O", 0.0046, 0.057, 0.7103], ["O", 0.4188, 0.6986, 0.7781], ["O", 0.1722, 0.5076, 0.7046], ["Lu", 0.3333, 0.1122, 0.59], ["O", 0.148, 0.4552, 0.453], ["O", 0.2561, 0.2244, 0.7493], ["O", 0.3194, 0.6511, 0.1547], ["O", 0.1167, 0.9291, 0.4161], ["Y", 0.6515, 0.4713, 0.8312], ["O", 0.2716, 0.9568, 0.6679], ["O", 0.62, 0.5469, 0.194], ["Y", 0.8398, 0.2886, 0.0028], ["O", 0.1828, 0.0294, 0.8929], ["O", 0.858, 0.427, 0.1424], ["O", 0.0187, 0.3209, 0.6968], ["O", 0.4852, 0.0654, 0.707], ["O", 0.7349, 0.504, 0.3885]]}, "run_times": ["r²SCAN and HSE06 on the channel's crystal in our DFT code (4 atoms): 11 s on 16 vCPUs (Intel Xeon).", "melt, quench and vibrations of the glass with PET-MAD, 6 runs (100 atoms): 2,260 to 3,544 s each on 4 vCPUs (AMD EPYC).", "r²SCAN relaxation of the glass in our DFT code, 6 runs (100 atoms): 144 to 1,182 s each on 16 vCPUs (AMD EPYC, Intel Xeon).", "levels of the glass in our DFT code, once with HSE06 and twice with dielectric-dependent PBE0, 6 runs (100 atoms): 409 to 919 s each on 16 vCPUs (AMD EPYC, Intel Xeon).", "melt and quench of the insulator on the channel with PET-MAD, 10 runs (277 atoms): 638 to 1,367 s each on 16 vCPUs (AMD EPYC, Intel Xeon).", "r²SCAN relaxation of the stack in our DFT code, 10 runs (367 atoms): 310 to 1,149 s each on 16 vCPUs (AMD EPYC, Intel Xeon)."]}